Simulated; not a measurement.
{"formula": "MnNi2Zn2", "space_group": "C2/m", "property": "plasma frequency and Fermi velocity", "method": {"name": "r²SCAN", "program": "The DFT code and BoltzTraP2 26.3.1", "known_error": "In our tests on 28 metals, its plasma frequencies missed the measured ones by 13% in the median and were mostly too high, most of all in the magnets Fe and FeSn, at 1.7 and 2.6 times the measured."}, "notes": ["BoltzTraP2 interpolated the bands from 913 irreducible k-points. The sums over the Fermi surface are at 300 K, without spin–orbit coupling. The plasma frequency is Drude's, unscreened. All electrons are taken to have one mean free path λ, which isn't calculated. Correlations that make electrons heavier are left out.", "These are the figures of the magnetic order that is given, and can change much with that order.", "The remaining notes are on the crystal's structure and ground state.", "r²SCAN can give a metal moments that are too large, or that the real one lacks, and can choose the wrong order."], "values": {"plasma_frequency_eV": 6.0, "rms_fermi_velocity_1e5_m_per_s": 6.46, "resistivity_times_mean_free_path_1e-16_ohm_m2": 9.63, "lowest_plasma_frequency_eV": 5.82, "highest_plasma_frequency_eV": 6.1, "resistivity_times_mean_free_path_along_best_axis_1e-16_ohm_m2": 9.07, "resistivity_times_mean_free_path_along_worst_axis_1e-16_ohm_m2": 10.6, "spin_polarisation_of_current_percent": 57}, "structure": {"cell": {"a": 7.833, "b": 3.718, "c": 5.516, "beta": 130.89}, "sites": [["Mn", "2a", 0, 0, 0], ["Ni", "4i", 0.4054, 0, 0.203], ["Zn", "4i", 0.1996, 0, 0.6131]], "relaxed_in": "r²SCAN", "starting_structure": "a calculated one from the Alexandria database"}, "ground_state": {"method": "r²SCAN", "program": "dft", "energy_above_hull_meV_per_atom": 48, "magnetic_order": "ferromagnetic"}, "notes_on_the_results": {"notes": ["The plasma frequency is 6.10 eV at 13° from the normal to the ab plane, 6.07 along b and 5.82 at 13° from a, with a root mean square of 6.00.", "The resistivity times λ is 9.07 × 10⁻¹⁶ Ω m² at 15° from the normal to the ab plane, 9.35 along b and 10.6 at 15° from a, with a harmonic mean of 9.63.", "The mean plasma frequency is 5.31 eV for the majority spin and 2.79 eV for the minority spin, which add in squares. In these sums the two spins have 0.19 and 0.21 states per eV and atom, with root-mean-square velocities of 8.33 and 4.13 × 10⁵ m/s. With one relaxation time, the current's spin polarisation is 57%, in favour of the majority spin."]}, "run_times": {"this_property": ["r²SCAN single point with band energies, 3 runs (5 atoms, 1,440 k-points, spin-polarised): from 19 s (bands at 352 k-points) to 26 s (bands at 913 k-points) on 16 vCPUs (AMD EPYC), summing to 66 s.", "BoltzTraP2, band interpolation and Boltzmann transport, 2 runs (5 atoms, 8 bands): 14 s (352 irreducible k-points) and 16 s (913 irreducible k-points) on 4 vCPUs (AMD EPYC).", "Together these used 20 vCPU-minutes."]}}